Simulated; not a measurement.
{"formula": "Sc6Pt5Sn", "space_group": "P2/m", "property": "relaxed structure and formation energy", "method": {"name": "r²SCAN", "program": "our DFT code", "known_error": "On alloys and other crystals with few anions or none in our tests, it missed measured formation enthalpies by 0.05 eV per atom and volumes by 1.5% on average. Its competing phases and elements may have used any of our builds. Put on one zero, their energies agreed within 0.13 meV per atom in nine of ten, but about one magnetic run in fifty ended in another state."}, "notes": ["The values with spin–orbit coupling rest on a further run, with no atom moved. All the others leave it out. In our tests on six compounds, our DFT code and VASP differed by 0.01 eV per atom on average in the coupling's effect on the formation energy.", "The hull is built from a list of measured and predicted phases of these elements, in the same method. Most of those were relaxed by a learned potential and then loosely by DFT, which in a few left the potential's cell as it was.", "In our tests the cohesive energies of 22 transition metals missed by 0.4 eV per atom on average, and a compound carries its elements' errors in proportion.", "The states at the Fermi level are averaged over about 0.1 eV.", "A label such as Sc1 counts that element's sites, in the structure's order.", "The formation energy is relative to hcp Sc (ferromagnetic in r²SCAN, unlike the real metal; the moments lower that metal by about 40 meV per Sc atom), fcc Pt and grey Sn.", "Our list of phases has no other structure of this formula, so none was compared.", "r²SCAN puts grey tin, the reference for Sn, about 0.1 eV per atom too far below white tin, the metal (against the real difference in Mehl et al., arXiv:2010.07168). So a metal's formation energy can be about 0.1 eV too high for each Sn atom, as our fit to measured intermetallics also finds, with a wide scatter. That changes its energy above the hull only where elemental Sn is a competing phase."], "structure": {"cell": {"a": 4.701, "b": 6.584, "c": 7.507, "beta": 107.52}, "sites": [["Sc", "2i", 0, 0.2309, 0], ["Sc", "4o", 0.3231, 0.2488, 0.6534], ["Pt", "1d", 0.5, 0, 0], ["Pt", "2m", 0.1776, 0, 0.3426], ["Pt", "2n", 0.1543, 0.5, 0.2924], ["Sn", "1e", 0.5, 0.5, 0]], "relaxed_in": "r²SCAN", "before_relaxation": {"source": "a calculated one from the Alexandria database", "space_group": "P2/m", "cell": {"a": 4.827, "b": 6.489, "c": 7.5, "beta": 107.62}, "sites": [["Sc", "2i", 0, 0.2365, 0], ["Sc", "4o", 0.3067, 0.246, 0.6508], ["Pt", "1d", 0.5, 0, 0], ["Pt", "2m", 0.2051, 0, 0.33], ["Pt", "2n", 0.2016, 0.5, 0.3097], ["Sn", "1e", 0.5, 0.5, 0]]}}, "values": {"formation_energy_eV_per_atom": -1.171, "energy_above_hull_meV_per_atom": 57, "cohesive_energy_eV_per_atom": 5.82, "band_gap_eV": 0.0, "states_at_fermi_level_per_eV_per_atom": 0.51, "unenhanced_sommerfeld_coefficient_mJ_per_K2_per_mol_of_atoms": 1.2, "density_g_per_cm3": 10.22, "volume_Å3_per_atom": 18.46, "magnetic_order": "none", "formation_energy_with_spin_orbit_eV_per_atom": -1.149, "band_gap_with_spin_orbit_eV": 0.0, "states_at_fermi_level_with_spin_orbit_per_eV_per_atom": 0.52, "dimensions_of_bonding": 3, "is_polar": false, "nearest_neighbours_Å": {"Sc–Pt": 2.74, "Sc–Sn": 2.94}, "neighbours": {"Sc1": "6 Pt (2 at 2.74, 2 at 2.80 and 2 at 2.89 Å), 2 Sn at 2.94 Å and 6 Sc at 3.04 to 3.54 Å", "Sc2": "7 Pt at 2.76 to 3.07 Å, 1 Sn at 2.98 Å and 6 Sc at 3.21 to 3.45 Å", "Pt1": "8 Sc (4 at 2.80 and 4 at 2.97 Å), 2 Sn at 3.29 Å and 4 Pt (2 at 3.36 and 2 at 3.44 Å)", "Pt2": "8 Sc at 2.76 to 2.89 Å and 6 Pt at 3.23 to 3.44 Å", "Pt3": "8 Sc at 2.74 to 3.07 Å, 2 Sn at 3.10 and 3.20 Å and 2 Pt at 3.31 Å", "Sn": "8 Sc (4 at 2.94 and 4 at 2.98 Å) and 6 Pt (2 at 3.10, 2 at 3.20 and 2 at 3.29 Å)"}, "lowest_mixture_of_other_formulas": [{"formula": "ScPt", "space_group": "Cmcm", "share_of_atoms": 0.667, "formation_energy_eV_per_atom": -1.32, "structure_is_from": "OQMD"}, {"formula": "Sc2PtSn", "space_group": "P2_1/m", "share_of_atoms": 0.333, "formation_energy_eV_per_atom": -1.045, "structure_is_from": "Alexandria"}], "energy_above_that_mixture_meV_per_atom": 57}, "notes_on_the_results": {"notes": ["DFT reaches this structure both by itself and after a learned potential has taken the relaxation's first steps. No distortion of lower symmetry was looked for, except any that an order of spins or orbitals brings, so the crystal may be unstable against one.", "The ScPt in the mixture lies 15 meV per atom below a measured form, which is in space group Pm-3m (COD 1523662).", "No lower state came from starting with parallel or opposed spins."]}, "run_times": {"relaxation_and_ground_state": ["The learned potential PET-MAD, first guess at the structure, which DFT may not use (12 atoms): 16 s on 4 vCPUs (AMD EPYC).", "Our DFT code, r²SCAN single point, 8 runs (12 atoms): from 15 s (162 k-points, light settings) to 20 s (54 k-points, spin-polarised) on 4 vCPUs (AMD EPYC), summing to 2.2 min.", "Our DFT code, r²SCAN single point, 18 runs (spin-polarised, light settings): from 10 s (12 atoms, 144 k-points) to 32 s (24 atoms, 80 k-points) on 16 vCPUs (AMD EPYC), summing to 5.5 min.", "Our DFT code, r²SCAN relaxation, 5 runs (12 atoms): from 13 s (72 k-points, 6 steps) to 39 s (400 k-points, 6 steps) on 16 vCPUs (AMD EPYC), summing to 2.5 min.", "Our DFT code, r²SCAN single point with band energies (12 atoms, 192 k-points, bands at 320 k-points): 21 s on 16 vCPUs (AMD EPYC).", "Our DFT code, r²SCAN single point with density of states (12 atoms, 72 k-points, 576-point k-mesh for the density of states): 13 s on 16 vCPUs (AMD EPYC).", "Our DFT code, r²SCAN+SOC single point with density of states (12 atoms, 72 k-points, 576-point k-mesh for the density of states): 40 s on 16 vCPUs (AMD EPYC).", "Together these used 2.6 vCPU-hours."]}}